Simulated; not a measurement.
{"formula": "BaNbSbO6", "space_group": "P-31c", "property": "point defect", "of": {"defect": "O vacancy"}, "method": {"name": "DD-RSH-CAM supercell at one k-point, with the atoms held where r²SCAN left them after a search in PBEsol, and corrected for its size", "program": "Our DFT code for the hybrid's energies, with VASP 6.6.1 for the search and the defect's orbitals, our DFT code for the band gap and the permittivities, and pydefect 0.10.1 for the correction", "known_error": "Seven anion vacancies' levels were 0.2 eV from measured ones on average. Those checks against measurement, and any on this hybrid's levels in the notes, took its energies from VASP, and weren't repeated with our DFT code's, which are used here."}, "notes": ["Charges from +2 to 0 were calculated, in a supercell of 72 atoms whose images lie 10.7 Å apart. There, at one mean-value k-point, away from Γ, VASP relaxed six defect structures with PBEsol, and then, with r²SCAN, the best at each charge that the defect held. A relaxation stops, often at its first step in the second functional, once it is predicted to gain under 4 meV more in the first or 8 meV in the second, and that gain is counted. One that runs out of steps may have up to 50 meV left. The size correction (after Kumagai and Oba) uses a static permittivity of 12.2 to 15.5 by axis.", "The remaining notes are on the crystal's structure and ground state.", "In a wide-gap oxide of Ti, V, Nb, Ta, Mo or W, the gap in r²SCAN is typically 0 to 15% below the measured edge of absorption, by our tests."], "caution": "Some of these results are doubtful; see the notes after them.", "structure": {"cell": {"a": 5.368, "c": 11.401}, "sites": [["Ba", "2b", 0, 0, 0], ["Nb", "2c", "1/3", "2/3", 0.25], ["Sb", "2d", "2/3", "1/3", 0.25], ["O", "12i", 0.0012, 0.393, 0.6523]], "relaxed_in": "r²SCAN", "starting_structure": "a calculated one from the Alexandria database"}, "values": {"host_band_gap_eV": 5.94, "stable_charges": [2, 0], "further_charges_may_be_stable": true, "transition_levels": [{"charges": "+2/0", "above_valence_band_eV": 3.93, "below_conduction_band_eV": 2.0}]}, "ground_state": {"method": "r²SCAN", "program": "our DFT code", "energy_above_hull_meV_per_atom": 47, "magnetic_order": "none"}, "notes_on_the_results": {"notes": ["VASP then ran DD-RSH-CAM on three of the defect's structures and on the perfect cell, with the atoms held. Those are the states that were stable in r²SCAN or might become so, and the hybrid hasn't tested any other charge. The valence-band top is the perfect cell's highest level, moved by r²SCAN's step from its k-point to the true top, and the gap of 5.9 eV is DD-RSH-CAM's by our DFT code. These values leave out spin–orbit coupling, which hardly changes the ground state's gap. DD-RSH-CAM's share of exact exchange falls from 100% at short range to 27% at long range, which is the inverse of the crystal's electronic permittivity, and is half way between at 0.4 Å. Where a band edge is made of d levels whose shell isn't full, DD-RSH-CAM's gap can be far too wide: by 1 to 3 eV in the monoxides from MnO to NiO (Liu et al., 2020, J. Phys.: Condens. Matter 32, 015502). In our tests it is 0.7 eV too wide in TiO₂, whose shell is empty, and in LiCoO₂, whose cobalt has no moment, it is 6.5 eV where HSE06 gives 4.2. Our DFT code then ran each of VASP's DD-RSH-CAM supercells again, with its own PAW files, starting from VASP's spins, and sought no other spin. The hybrid's energies and forces, the potentials for its size corrections and the perfect cell's levels are all our DFT code's. VASP's runs give only the shapes and heights of the defect's orbitals, which decide whether a state counts, and the atoms' shares of the spin.", "As the Fermi level rises through the gap, the defect's charge goes from +2 to 0. (+2/0) lies 3.93 eV above the valence-band top and 2.00 eV below the conduction-band bottom. It takes more than one electron at once (negative U), and there the charge +1 lies 0.46 eV higher. No negative state was found to be stable in the gap.", "Counting from the valence-band top, the study from r²SCAN's energies, in HSE06's gap of 4.2 eV, has (+2/0) at 2.41 eV. That puts (+2/0) 1.79 eV below HSE06's conduction-band bottom.", "At a charge of +2, its nearest Sb (at first 1.99 Å away) moves about 0.3 Å outwards, and its nearest Nb (at first 2.00 Å away) moves about 0.4 Å outwards. At a charge of 0, its nearest Sb (at first 1.99 Å away) moves about 0.2 Å inwards, and its nearest Nb (at first 2.00 Å away) moves about 0.4 Å outwards.", "At a charge of 0, DD-RSH-CAM leaves a force of 1.5 eV/Å, net of any in the perfect cell, on an atom, so that state might gain up to some tenths of an eV by relaxing.", "No run was made at a negative charge, since the search stops where PBEsol shows no level of the defect's own for more electrons, so such a state isn't ruled out."]}, "run_times": {"this_property": ["Our DFT code, r²SCAN DFPT permittivity and Born charges with their ground state (18 atoms, 48 k-points, further k-points of its own for the field's response): 18 s on 16 vCPUs (AMD EPYC).", "Our DFT code, RPA@r²SCAN dielectric matrix at one q-point with its ground state (18 atoms, 4 k-points, 1,187 empty bands, 150 eV screening cutoff): 24 s on 16 vCPUs (AMD EPYC).", "Our DFT code, DD-RSH-CAM single point (18 atoms, 32 k-points): 28 s on 16 vCPUs (AMD EPYC).", "Our DFT code, r²SCAN single point (18 atoms, 48 k-points): 11 s on 4 vCPUs (AMD EPYC).", "Our DFT code, HSE06 single point (18 atoms, 32 k-points): 29 s on 16 vCPUs (AMD EPYC).", "Our DFT code, r²SCAN single point with band energies (18 atoms, 75 k-points, bands at 4 k-points): 9 s on 4 vCPUs (AMD EPYC).", "Our DFT code, r²SCAN DFPT Γ-point phonons, permittivity and Born charges with their ground state (18 atoms, 48 k-points, further k-points of its own for the field's response): 33 s on 16 vCPUs (AMD EPYC).", "pydefect, finite-size charge corrections, 10 runs: 1 to 4 s each on 4 vCPUs, summing to 27 s.", "Our DFT code, DD-RSH-CAM single point of a supercell, 4 runs (1 k-point): from 2.9 min (71 atoms) to 15 min (71 atoms, spin-polarised) on 4 vCPUs (Intel Xeon), summing to 26 min.", "Its runs, timed or not, include those on the perfect crystal, and the semilocal search for the defect's structures."]}}